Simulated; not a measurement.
{"formula": "Rb2Al2SnSi", "space_group": "P4mm", "property": "band gap", "method": {"name": "HSE06, without phonons or spin–orbit coupling, but for the values that name the coupling", "program": "dft", "known_error": "In our tests HSE06 closed several narrow gaps, of up to 0.3 eV, and an optical one of 0.75 eV. A zero can also be false where the real crystal has a lower symmetry."}, "values": {"band_gap_eV": 0.0, "band_gap_with_spin_orbit_eV": 0.0}, "structure": {"cell": {"a": 4.456, "c": 8.925}, "sites": [["Rb", "1a", 0, 0, 0], ["Rb", "1b", 0.5, 0.5, 0.3041], ["Al", "2c", 0.5, 0, 0.6703], ["Sn", "1a", 0, 0, 0.48], ["Si", "1b", 0.5, 0.5, 0.8286]], "relaxed_in": "r²SCAN", "starting_structure": "a calculated one from the Open Quantum Materials Database"}, "ground_state": {"method": "r²SCAN", "program": "dft", "energy_above_hull_meV_per_atom": 46, "band_gap_eV": 0.0, "band_gap_with_spin_orbit_eV": 0.0, "magnetic_order": "none"}, "notes_on_the_results": {"notes": ["The valence and conduction bands overlap, by at least 0.53 eV.", "When HSE06 is made self-consistent with spin–orbit coupling, any gap is still under 0.05 eV."]}, "run_times": {"this_property": ["HSE06 single point with band energies (6 atoms, 72 k-points, bands at 4 k-points): 13 s on 16 vCPUs (Intel Xeon).", "HSE06+SOC single point with band energies (6 atoms, 72 k-points, bands at 1 k-point): 73 s on 16 vCPUs (Intel Xeon).", "Together these used 23 vCPU-minutes."]}}